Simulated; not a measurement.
{"formula": "ZnCl2", "space_group": "Pna2_1", "property": "dielectric response", "method": {"name": "r²SCAN perturbation theory for the field, and r²SCAN+rVV10 finite displacements for the vibrations, at 0 K", "program": "dft", "known_error": "In our tests against measurements, in r²SCAN, electronic permittivities of main-group and closed-shell compounds were typically 4% too high (65 crystals), and static ones under 20 were 4% off (85, mostly measured at room temperature)."}, "notes": ["The indices and the reflectance, at normal incidence, hold well below the gap and above the vibrations, and the polarisability is by Clausius and Mossotti's relation. A single permittivity is a mean over directions, and the single index and the reflectance follow from the mean electronic permittivity. The principal indices are listed lowest first, and the birefringence is their spread.", "Tensors have x along a and y in the plane of a and b, and a Born tensor is that of the atom at its site's listed position, with a row for each direction of the field. An element's sites are numbered in the structure's order.", "The listed frequencies are harmonic, at Γ and transverse, with each degenerate set given once. Stability away from Γ wasn't calculated.", "The static permittivity is for a cell that keeps its shape, so it leaves out any part from a piezoelectric strain.", "The remaining notes are on the crystal's structure and ground state.", "The gap of a halide in r²SCAN+rVV10 is typically 25 to 35% too narrow, by our tests."], "values": {"static_permittivity": 5.19, "electronic_permittivity": 2.98, "ionic_permittivity": 2.21, "refractive_index": 1.73, "principal_refractive_indices": [1.714, 1.732, 1.735], "birefringence": 0.021, "reflectance_below_the_gap": 0.071, "electronic_polarisability_Å3_per_formula_unit": 6.88, "static_permittivity_tensor": [[5.67, 0, 0], [0, 4.48, 0], [0, 0, 5.42]], "electronic_permittivity_tensor": [[3.0, 0, 0], [0, 2.94, 0], [0, 0, 3.01]], "born_charges_e": [{"site": "Zn", "mean": 1.98, "tensor": [[2.02, -0.23, -0.06], [0.14, 1.88, -0.22], [0.1, 0.2, 2.04]]}, {"site": "Cl1", "mean": -0.99, "tensor": [[-0.62, -0.17, 0.15], [-0.26, -0.95, 0.35], [0.17, 0.33, -1.4]]}, {"site": "Cl2", "mean": -0.99, "tensor": [[-1.4, 0.38, -0.08], [0.41, -0.93, -0.13], [-0.04, -0.13, -0.63]]}], "infrared_active_frequencies_cm-1": [49, 60, 78, 87, 88, 89, 98, 100, 106, 109, 121, 125, 230, 252, 264, 268, 278, 280, 284, 287, 298, 298, 309, 310], "permittivity_that_each_adds": [0.01, 0.07, 0.07, 0.01, 0.04, 0.08, 0.4, 0.13, 0.29, 0.0, 0.09, 0.01, 0.01, 0.06, 0.26, 0.3, 0.01, 0.03, 0.12, 0.13, 0.06, 0.03, 0.0, 0.01], "other_optical_frequencies_cm-1": [49, 63, 80, 109, 123, 239, 281, 291, 315], "highest_polar_longitudinal_frequency_cm-1": 329}, "measured": ["Measured on ZnCl2 (α, I-42d): refractive index 1.713 (at 589 nm, higher of two principal indices)."], "structure": {"cell": {"a": 6.367, "b": 7.518, "c": 6.055}, "sites": [["Zn", "4a", 0.0839, 0.125, 0], ["Cl", "4a", 0.0751, 0.1259, 0.3755], ["Cl", "4a", 0.0807, 0.6268, 0.3744]], "relaxed_in": "r²SCAN+rVV10", "starting_structure": "a calculated one from the Materials Project"}, "ground_state": {"method": "r²SCAN+rVV10", "program": "dft", "energy_above_hull_meV_per_atom": 0, "magnetic_order": "none"}, "notes_on_the_results": {"notes": ["Of the 2.21 that the ions add to the mean permittivity, 0.40 comes from the vibration at 98 cm⁻¹ (kinetic energy 61% Cl and 39% Zn), 0.30 from that at 268 cm⁻¹ (56% Cl and 44% Zn) and 0.29 from that at 106 cm⁻¹ (53% Zn and 47% Cl). The polar vibrations' mean frequency, weighted by what each adds and taken over inverse squares, is 129 cm⁻¹. That leaves out those under 78 cm⁻¹, which together add only 0.08.", "The lowest optical vibration's kinetic energy is 58% Zn and 42% Cl, and the highest one's 80% Cl and 20% Zn."]}, "run_times": {"this_property": ["r²SCAN+rVV10 finite-difference Γ-point phonons with their ground state (12 atoms, 36 k-points): 81 s on 16 vCPUs (Intel Xeon).", "r²SCAN DFPT permittivity and Born charges with their ground state (12 atoms, 36 k-points, further k-points of its own for the field's response): 17 s on 16 vCPUs (Intel Xeon).", "Together these used 26 vCPU-minutes."]}}